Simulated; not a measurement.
{"formula": "KCu4(AsO4)3", "space_group": "C2/c", "property": "magnetic ground state among collinear orders", "method": {"name": "r²SCAN+U (U = 3 eV on Cu)", "program": "dft", "known_error": "It can choose the wrong order, or give one to a crystal that really has none, and on three antiferromagnets of divalent Cu in our tests, r²SCAN with a U made the strongest coupling 1.3 to 1.9 times the measured one. Its competing phases and elements may have used any of our builds. Put on one zero, their energies agreed within 0.13 meV per atom in nine of ten, but about one magnetic run in fifty ended in another state."}, "notes": ["The moments are spins alone, and a site's is that within a sphere whose radius is about 0.4 of its atom's shortest bond.", "A label such as Cu1 counts that element's sites, in the structure's order.", "In our tests on ten oxides and oxychlorides of divalent Cu, the gap in r²SCAN with a U missed measured ones by 0.4 eV on average, and was from 1.0 too narrow to 0.4 too wide."], "caution": "Some of these results are doubtful; see the notes after them.", "structure": {"cell": {"a": 12.285, "b": 12.452, "c": 7.371, "beta": 118.44}, "sites": [["K", "4e", 0, 0.0122, 0.25], ["Cu", "4e", 0, 0.4963, 0.25], ["Cu", "4e", 0, 0.7374, 0.25], ["Cu", "8f", 0.2241, 0.157, 0.6437], ["As", "4e", 0, 0.2771, 0.25], ["As", "8f", 0.2328, 0.119, 0.1239], ["O", "8f", 0.0471, 0.2032, 0.4651], ["O", "8f", 0.1013, 0.3768, 0.2568], ["O", "8f", 0.115, 0.3863, 0.8241], ["O", "8f", 0.147, 0.1673, 0.8813], ["O", "8f", 0.1819, 0.0046, 0.6345], ["O", "8f", 0.2227, 0.1937, 0.3059]], "relaxed_in": "r²SCAN+U (U = 3 eV on Cu)", "starting_structure": "a calculated one from the Materials Project"}, "values": {"magnetic_order": "antiferromagnetic", "kind_of_order_is_decided_in_this_method": true, "net_moment_μB_per_formula_unit": 0.0, "site_moments_μB": {"Cu1": [0.68, -0.68], "Cu2": [0.75, -0.75], "Cu3": [0.74, -0.74], "O1": [0.04, -0.04], "O4": [0.04, -0.04], "O5": [0.04, -0.04], "O6": [0.05, -0.05]}, "list_of_orders": [{"order": "the ground state's order (spins opposed in all of the Cu1–Cu2 pairs at 2.98 Å, none of the Cu3–Cu3 pairs at 3.40 Å, all of the Cu2–Cu3 pairs at 3.47 Å and all of the Cu1–Cu3 pairs at 3.64 Å)", "energy_meV_per_magnetic_atom": -27}, {"order": "spins opposed in all of the Cu1–Cu2 pairs at 2.98 Å, all of the Cu3–Cu3 pairs at 3.40 Å, all of the Cu2–Cu3 pairs at 3.47 Å and all of the Cu1–Cu3 pairs at 3.64 Å", "energy_meV_per_magnetic_atom": -25}, {"order": "spins opposed in all of the Cu1–Cu2 pairs at 2.98 Å, none of the Cu3–Cu3 pairs at 3.40 Å, none of the Cu2–Cu3 pairs at 3.47 Å and all of the Cu1–Cu3 pairs at 3.64 Å", "energy_meV_per_magnetic_atom": -24}, {"order": "parallel spins", "energy_meV_per_magnetic_atom": 0}]}, "ground_state": {"method": "r²SCAN+U", "program": "dft", "energy_above_hull_meV_per_atom": 0}, "notes_on_the_results": {"notes": ["By their coarse meshes of k-points, the list's energies can be several meV off.", "Spins are opposed in all of the Cu1–Cu2 pairs at 3.00 Å and in none of the Cu3–Cu3 pairs at 3.40 Å.", "This is the lowest state found from 58 collinear starts. The list's distances and energies, per Cu, are from rougher runs with fewer k-points, on the structure relaxed from parallel spins. With the two compared states relaxed and with the full k-points, this state lies 29 meV per Cu below parallel spins. The list leaves out further states, from −23 up.", "The electrons with a U may settle in several states, and this is the lowest that a search found in this cell."]}}